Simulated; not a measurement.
{"formula": "Ba2Mn2O5", "space_group": "Imma", "property": "relaxed structure and formation energy", "method": {"name": "r²SCAN+U (U = 1.7 eV on Mn)", "program": "dft", "known_error": "On oxides and halides with a U in our tests, it missed measured formation enthalpies by 0.03 eV per atom and volumes by 1% on average. Its competing phases and elements may have used any of our builds. Put on one zero, their energies agreed within 0.13 meV per atom in nine of ten, but about one magnetic run in fifty ended in another state."}, "notes": ["The hull is built from a list of measured and predicted phases of these elements, in the same method. Most of those were relaxed by a learned potential and then loosely by DFT, which in a few left the potential's cell as it was.", "The energies of the metals with a U, and of O₂, F₂ and Cl₂, each have a shift that is fitted to measured formation enthalpies.", "The states at the Fermi level are averaged over about 0.1 eV.", "A label such as Mn1 counts that element's sites, in the structure's order.", "The formation energy is relative to bcc Ba, Mn's fitted energy and O₂'s fitted energy.", "r²SCAN+U can choose the wrong magnetic order, or give one to a crystal that really has none."], "caution": "Some of these results are doubtful; see the notes after them.", "values": {"formation_energy_eV_per_atom": -2.483, "energy_above_hull_meV_per_atom": 76, "band_gap_eV": 0.0, "states_at_fermi_level_per_eV_per_atom": 0.1, "unenhanced_sommerfeld_coefficient_mJ_per_K2_per_mol_of_atoms": 0.25, "density_g_per_cm3": 5.79, "volume_Å3_per_atom": 14.79, "magnetic_order": "ferromagnetic", "kind_of_order_is_decided_in_this_method": false, "net_moment_μB_per_formula_unit": 8.0, "dimensions_of_bonding": 3, "is_polar": false, "nearest_neighbours_Å": {"Mn–O": 1.86, "Ba–O": 2.69}, "neighbours": {"Ba": "10 O at 2.69 to 3.10 Å", "Mn1": "6 O (4 at 2.03 and 2 at 2.25 Å) [MnO₆ octahedron, uneven bonds]", "Mn2": "4 O (2 at 1.86 and 2 at 1.87 Å) [MnO₄, with angles of 99, 100 and 150°]", "O1": "2 Mn at 1.87 Å (180° apart) and 4 Ba at 2.95 Å", "O2": "2 Mn at 2.03 Å (176° apart) and 4 Ba (2 at 2.69 and 2 at 2.83 Å)", "O3": "2 Mn at 1.86 and 2.25 Å (159° apart) and 4 Ba (1 at 2.70, 2 at 2.91 and 1 at 3.10 Å)"}, "shortest_distances_of_other_pairs_Å": {"Ba–Mn": 3.39, "Ba–Ba": 3.74, "Mn–Mn": 3.74}, "lowest_mixture_of_other_formulas": [{"formula": "Ba8Mn8O21", "space_group": "Pm", "share_of_atoms": 0.685, "formation_energy_eV_per_atom": -2.557, "structure_is_from": "the Materials Project"}, {"formula": "Ba4Mn2O7", "space_group": "Cmce", "share_of_atoms": 0.241, "formation_energy_eV_per_atom": -2.684, "structure_is_by_analogy": true}, {"formula": "MnO", "space_group": "Fm-3m", "share_of_atoms": 0.074, "formation_energy_eV_per_atom": -1.97, "structure_is_from": "the Materials Project"}], "energy_above_that_mixture_meV_per_atom": 61}, "structure": {"cell": {"a": 5.744, "b": 16.136, "c": 5.746}, "sites": [["Ba", "8h", 0, 0.1158, 0.4947], ["Mn", "4a", 0, 0, 0], ["Mn", "4e", 0, 0.25, 0.0416], ["O", "4c", 0.25, 0.25, 0.25], ["O", "8g", 0.25, 0.0045, 0.25], ["O", "8h", 0, 0.1387, 0.9593]], "relaxed_in": "r²SCAN+U (U = 1.7 eV on Mn)", "before_relaxation": {"source": "a calculated one from the Materials Project", "space_group": "Ima2", "cell": {"a": 16.622, "b": 5.809, "c": 5.817}, "sites": [["Ba", "8c", 0.1136, 0.0014, 0], ["Mn", "4a", 0, 0, 0.4997], ["Mn", "4b", 0.25, 0.0492, 0.4894], ["O", "4b", 0.25, 0.1941, 0.2], ["O", "8c", 0.004, 0.2483, 0.2479], ["O", "8c", 0.1413, 0.5382, 0.0089]]}}, "notes_on_the_results": {"notes": ["DFT reaches this structure both by itself and after a learned potential has taken the relaxation's first steps. No distortion of lower symmetry was looked for, except any that an order of spins or orbitals brings, so the crystal may be unstable against one.", "The crystal's relaxation began in space group Ima2 with 18 atoms in the primitive cell, and ended within 0.03 Å of the higher symmetry of space group Imma.", "Through its 10 O, Ba shares faces with 5 Ba and 5 Mn, edges with 1 Ba and 2 Mn, and corners with 10 Ba and 1 Mn. Through its 6 O, Mn1 shares faces with 8 Ba, and corners with 6 Mn (Mn–O–Mn 159 to 176°). Through its 4 O, Mn2 shares faces with 2 Ba, edges with 4 Ba, and corners with 2 Ba and 4 Mn (Mn–O–Mn 159 to 180°).", "The crystal lies 76 meV per atom above another structure of this formula, one from our own calculations in space group Ama2. That structure has a formation energy of −2.559 eV per atom and 14.7 Å³ per atom, and is listed with 18 atoms in its primitive cell. On its own mesh of k-points, that structure's gap is 2.2 eV in r²SCAN+U (a full calculation may find another magnetic order, and a gap that differs by about 1 eV).", "Occupations of the d shells' natural orbitals, out of 1 for each spin, with U = 1.7 eV on Mn: Mn1, majority 1.00 × 3, 0.90, 0.67 and minority 0.19, 0.12, 0.08, 0.06 × 2; Mn2, majority 1.00, 0.99, 0.97, 0.86, 0.65 and minority 0.22, 0.14 × 2, 0.12, 0.08.", "The electrons with a U may settle in several states, and this is the lowest that a search found in this cell.", "It has no gap, as the valence and conduction bands overlap, by at least 0.59 eV.", "The crystal comes out as a metal with its U, which suits insulators: a U favours moments, and an order of charges or orbitals that would open a gap can be missed."]}, "run_times": {"relaxation_and_ground_state": ["The learned potential PET-OMat, first guess at the structure, which DFT may not use (18 atoms): 12 s on 4 vCPUs (Intel Xeon).", "r²SCAN+U single point, 19 runs (spin-polarised): from 18 s (18 atoms, 32 k-points) to 3.5 min (36 atoms, 32 k-points, light settings) on 4 vCPUs, summing to 18 min.", "r²SCAN+U search for the lowest filling of the orbitals, 4 runs (18 atoms, 9 k-points, spin-polarised, light settings): 12 to 46 s each on 4 vCPUs, summing to 1.9 min.", "r²SCAN+U relaxation, 6 runs (spin-polarised): from 35 s (18 atoms, 147 k-points, 8 steps) to 2.3 min (36 atoms, 196 k-points, 3 steps) on 16 vCPUs (AMD EPYC), summing to 7.7 min.", "r²SCAN+U relaxation, 2 runs (18 atoms, spin-polarised): 91 s (64 k-points, 7 steps) and 2.7 min (147 k-points, 4 steps) on 4 vCPUs (Intel Xeon).", "r²SCAN+U relaxation, 2 runs (spin-polarised): 6 s (18 atoms, 392 k-points, 3 steps) and 12 s (36 atoms, 80 k-points, 10 steps) on one H100 GPU.", "r²SCAN+U single point with band energies, 3 runs (18 atoms, 392 k-points, spin-polarised): from 55 s (bands at 30 k-points) to 97 s (bands at 143 k-points) on 16 vCPUs, summing to 3.5 min.", "r²SCAN+U single point with band energies (18 atoms, 392 k-points, bands at 16 k-points, spin-polarised): 5.2 min on 4 vCPUs (Intel Xeon Platinum 8259CL).", "Together these used 4.9 vCPU-hours and 18 s of an H100."]}}